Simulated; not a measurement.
{"material": "amorphous SiO₂/largely crystalline HfO₂ with an oxide layer of 75% Ca and 25% Ra", "family": "dipole layers between amorphous silica and largely crystalline hafnia", "design": {"dopant": "Ca", "codopant": "Ra", "share": 25}, "added_cations_1e14_per_cm2": {"Ca": 5.44, "Ra": 1.81}, "method": "Learned potentials made this structure. NEP89 quenched the two films, and PET-MAD relaxed them, and then, with every mass set to 25 u, melted the middle of the stack at 5000 K, held it at 3200 K for 4.5 ps, cooled it to 1400 K in 9 ps and then to 100 K, and relaxed it. r²SCAN at 500 eV (PAW, Γ point, dipole correction) then relaxed it for up to 12 steps, towards 0.12 eV/Å. Atoms tagged 0 stayed where the potentials put them, and those tagged 2 moved as one body. The undoped stacks' and crystalline oxides' values were calculated beforehand in the DFT code, with the same PAW files. A threshold shift is the vacuum step of a blank, which is the same stack with a layer of HfO₂, less this stack's.", "check_against_measurements": "This method missed its check: for six elements, differences between mean shifts were 0.32 V off, where 0.25 was allowed and predicting no change gives 0.44. That supports a large change's direction, and not its size. The other quantities are unchecked. No measured shift was compared for Ca. No measured shift was compared for Ra.", "limits": "There is no silicon channel, gate metal or fixed charge, and the layer was put at the interface by hand. The potentials have no explicit long-range electrostatics. PET-MAD's energies favour large dipoles more than r²SCAN's do, so it probably exaggerates differences between layers. The slab's free faces can set its gap. The melt's height is fixed by an assumed volume for each oxide, which the added thickness mostly repeats.", "note": "This is one small glass. Its step scatters from glass to glass by 0.6 to 1.2 V, depending on the layer, so only the mean of many is a prediction. A state's shares are as the DFT code divides it among the atoms, and another division would give other shares.", "zero_of_the_shifts": "The blank only adds HfO₂ to HfO₂, which should shift nothing, yet its vacuum step lies 0.26 ± 0.05 V from that of the stack with no layer, for an unknown cause. So the zero of these shifts is unsure by about that much, and those from the blank were mostly more negative than the measured ones.", "threshold_shift_of_all_cells_V": {"mean": -1.107, "standard_error": 0.083, "cells": 127, "mean_from_the_stack_with_no_layer": -0.846}, "r2SCAN": {"vacuum_step_hafnia_less_silica_eV": -0.271, "slab_gap_eV": 4.138, "highest_filled_state_shares": {"O": 0.96, "Si": 0.0, "Hf": 0.04, "Ra": 0.0, "Ca": 0.0}, "lowest_empty_state_shares": {"O": 0.67, "Si": 0.12, "Hf": 0.03, "Ra": 0.02, "Ca": 0.15}, "threshold_shift_V": -1.025, "largest_force_left_eV_per_angstrom": 0.435, "dopants": {"Ca": {"effective_coordination_number": 4.61, "oxygen_bond_angstrom": 2.317, "share_of_its_oxygens_on_Si": 0.75, "share_of_its_oxygens_on_Hf": 0.42}, "Ra": {"effective_coordination_number": 6.62, "oxygen_bond_angstrom": 2.834, "share_of_its_oxygens_on_Si": 0.54, "share_of_its_oxygens_on_Hf": 0.54}}, "Si_O_Si_bridges": 42, "oxygens_on_one_Si": 13, "O_O_bonds": 0}, "structure_from_the_learned_potentials": {"cell_angstrom": [10.5, 10.5, 29.0], "elements": "O O Si O O O O Si O O O Si O O O Si O Si Si O O O O O O O Si O Si Si O O O Si O O Si O Si O Si O O O O Si O O Si O Si O O O O Si O O Si O O Si Si O O Si Si O Si Si O O O O Hf O O O O O O O O O Hf Hf O Hf Hf O O Hf O Hf O O O Hf O Hf Hf O O O O O O Hf Hf O O O Hf Hf O O Hf O Hf O O Hf O O O Hf O O O O Hf Hf O Hf O O O Hf O O O O Hf Hf O O Ra O O O Ca Ca Ca Ca Ca Ra Ca O O O", "tags": "1000100110000110010010110010011010101111100110011111001110000100111100112212111222122212111221121121212122212211121212112222122111122211211121211111111111111111", "positions_angstrom": [[6.309, 9.042, 9.977], [10.329, 9.98, 5.482], [3.38, 1.358, 6.185], [6.757, 5.049, 8.379], [0.936, 9.236, 9.853], [6.169, 8.656, 5.682], [4.841, 9.188, 7.864], [8.12, 9.753, 15.911], [7.176, 1.324, 12.218], [3.032, 5.545, 5.257], [8.821, 7.913, 5.558], [7.364, 7.682, 6.225], [7.902, 3.769, 6.41], [8.224, 7.303, 10.35], [3.585, 1.956, 10.561], [0.332, 0.782, 6.3], [10.494, 8.426, 7.59], [4.326, 2.05, 9.121], [10.331, 9.633, 8.679], [9.469, 2.91, 8.406], [10.363, 4.124, 11.266], [4.723, 3.605, 9.006], [5.824, 5.242, 10.859], [5.463, 0.881, 9.276], [10.488, 4.592, 6.702], [1.016, 7.548, 5.291], [10.282, 3.165, 9.842], [3.54, 8.05, 5.919], [9.413, 3.357, 6.845], [6.498, 5.092, 12.363], [0.802, 4.942, 13.486], [0.295, 0.471, 7.904], [2.368, 8.202, 11.831], [10.304, 8.426, 5.96], [5.443, 4.666, 13.445], [1.853, 0.997, 5.864], [2.213, 9.478, 10.843], [9.268, 8.586, 15.723], [2.104, 1.873, 11.147], [10.084, 2.401, 13.419], [2.723, 8.336, 13.534], [9.912, 2.078, 5.978], [6.963, 6.157, 5.921], [6.913, 2.987, 10.022], [0.765, 4.677, 9.173], [3.625, 4.202, 6.023], [1.872, 6.428, 7.422], [3.688, 9.631, 10.161], [7.699, 8.42, 9.313], [8.489, 0.465, 14.914], [6.065, 4.278, 9.593], [1.858, 0.339, 11.681], [3.558, 1.579, 7.792], [3.666, 2.724, 5.333], [1.943, 2.91, 12.389], [5.05, 9.822, 9.293], [4.117, 9.192, 13.776], [4.324, 0.111, 5.718], [2.386, 6.914, 5.938], [5.187, 4.408, 6.39], [7.48, 7.823, 7.824], [8.353, 7.517, 12.006], [4.714, 9.126, 6.263], [2.556, 3.998, 7.246], [7.687, 3.925, 12.256], [0.402, 3.591, 12.755], [7.73, 2.544, 11.334], [1.087, 2.176, 9.951], [6.7, 4.818, 6.767], [1.29, 4.928, 7.658], [7.285, 6.482, 12.689], [8.826, 9.623, 9.271], [6.455, 5.664, 23.679], [1.205, 8.418, 21.918], [3.636, 2.658, 16.978], [1.196, 5.69, 21.727], [2.72, 6.8, 14.006], [1.637, 1.956, 18.089], [9.944, 9.697, 20.082], [4.708, 8.42, 21.907], [4.707, 0.445, 21.722], [6.455, 0.414, 23.674], [5.611, 2.72, 16.538], [2.952, 5.666, 23.673], [9.957, 9.538, 22.216], [8.203, 1.701, 23.311], [2.957, 6.772, 18.838], [8.204, 6.95, 23.309], [1.112, 0.37, 19.422], [4.338, 2.243, 18.833], [8.326, 7.099, 17.836], [4.705, 1.703, 23.305], [4.703, 3.169, 21.916], [4.844, 0.456, 19.567], [6.275, 4.378, 20.115], [9.954, 8.103, 23.743], [7.966, 9.02, 12.404], [8.295, 0.332, 19.564], [6.452, 8.105, 23.73], [4.633, 5.76, 19.651], [4.704, 6.955, 23.3], [1.32, 4.758, 17.946], [6.452, 2.855, 23.74], [6.53, 9.728, 20.052], [1.2, 3.166, 21.916], [9.952, 5.661, 23.679], [8.21, 8.415, 21.918], [10.111, 8.106, 17.668], [9.95, 4.285, 22.209], [9.951, 2.853, 23.736], [6.371, 6.792, 19.554], [10.029, 4.495, 19.984], [8.252, 5.853, 19.405], [2.951, 4.286, 22.209], [8.268, 9.987, 17.587], [2.958, 8.104, 23.73], [4.486, 9.594, 15.948], [9.958, 0.412, 23.688], [10.446, 3.248, 18.208], [4.889, 9.961, 17.854], [2.952, 2.854, 23.736], [2.958, 9.537, 22.205], [8.21, 0.439, 21.731], [4.706, 5.69, 21.723], [9.846, 1.646, 19.334], [1.203, 1.701, 23.308], [2.959, 0.413, 23.672], [4.668, 4.8, 17.905], [3.485, 0.92, 15.926], [0.8, 9.745, 17.824], [6.257, 3.35, 18.385], [6.454, 4.286, 22.21], [8.201, 3.162, 21.916], [1.201, 6.952, 23.307], [8.069, 4.262, 18.109], [6.801, 1.63, 19.207], [8.202, 5.689, 21.727], [1.3, 5.743, 19.672], [2.966, 4.587, 20.207], [2.966, 10.183, 19.996], [1.2, 0.443, 21.727], [9.87, 2.808, 16.456], [6.461, 9.538, 22.205], [2.796, 6.144, 16.874], [1.436, 9.076, 14.14], [9.868, 7.205, 12.378], [0.806, 0.764, 15.552], [9.188, 2.102, 10.756], [6.515, 9.357, 15.657], [10.244, 7.007, 19.391], [3.238, 4.657, 13.746], [0.25, 7.084, 14.482], [9.265, 0.378, 12.636], [6.018, 9.917, 12.62], [6.494, 8.354, 18.078], [7.771, 3.126, 15.047], [0.78, 6.212, 11.08], [2.989, 4.274, 15.905], [3.945, 7.754, 16.394], [0.989, 7.048, 16.647]]}, "structure_after_r2SCAN": {"cell_angstrom": [10.5, 10.5, 29.0], "elements": "O O Si O O O O Si O O O Si O O O Si O Si Si O O O O O O O Si O Si Si O O O Si O O Si O Si O Si O O O O Si O O Si O Si O O O O Si O O Si O O Si Si O O Si Si O Si Si O O O O Hf O O O O O O O O O Hf Hf O Hf Hf O O Hf O Hf O O O Hf O Hf Hf O O O O O O Hf Hf O O O Hf Hf O O Hf O Hf O O Hf O O O Hf O O O O Hf Hf O Hf O O O Hf O O O O Hf Hf O O Ra O O O Ca Ca Ca Ca Ca Ra Ca O O O", "tags": "1000100110000110010010110010011010101111100110011111001110000100111100112212111222122212111221121121212122212211121212112222122111122211211121211111111111111111", "positions_angstrom": [[6.319, 8.991, 9.945], [10.329, 9.98, 5.482], [3.38, 1.358, 6.185], [6.757, 5.049, 8.379], [0.915, 9.323, 9.865], [6.169, 8.656, 5.682], [4.841, 9.188, 7.864], [7.973, 9.297, 15.964], [7.269, 1.244, 12.229], [3.032, 5.545, 5.257], [8.821, 7.913, 5.558], [7.364, 7.682, 6.225], [7.902, 3.769, 6.41], [8.263, 7.232, 10.291], [3.622, 1.945, 10.548], [0.332, 0.782, 6.3], [10.494, 8.426, 7.59], [4.363, 2.033, 9.11], [10.331, 9.633, 8.679], [9.469, 2.91, 8.406], [10.426, 4.029, 11.306], [4.723, 3.605, 9.006], [5.87, 5.194, 10.887], [5.506, 0.874, 9.227], [10.488, 4.592, 6.702], [1.016, 7.548, 5.291], [10.321, 3.155, 9.836], [3.54, 8.05, 5.919], [9.413, 3.357, 6.845], [6.59, 5.033, 12.376], [0.649, 4.68, 13.698], [0.295, 0.471, 7.904], [2.383, 8.248, 11.728], [10.304, 8.426, 5.96], [5.569, 4.584, 13.487], [1.853, 0.997, 5.864], [2.236, 9.526, 10.791], [9.209, 8.221, 15.74], [2.143, 1.866, 11.132], [10.15, 2.104, 13.332], [2.867, 7.989, 13.346], [9.912, 2.078, 5.978], [6.963, 6.157, 5.921], [6.908, 2.943, 10.025], [0.793, 4.615, 9.172], [3.625, 4.202, 6.023], [1.872, 6.428, 7.422], [3.66, 9.691, 10.061], [7.707, 8.386, 9.324], [8.128, 0.033, 14.921], [6.084, 4.251, 9.601], [1.884, 0.345, 11.696], [3.558, 1.579, 7.792], [3.666, 2.724, 5.333], [1.995, 2.91, 12.368], [5.086, 9.816, 9.299], [4.285, 8.724, 13.729], [4.324, 0.111, 5.718], [2.386, 6.914, 5.938], [5.187, 4.408, 6.39], [7.48, 7.823, 7.824], [8.482, 7.397, 11.932], [4.714, 9.126, 6.263], [2.556, 3.998, 7.246], [7.759, 3.857, 12.242], [0.386, 3.412, 12.795], [7.748, 2.482, 11.326], [1.115, 2.136, 9.939], [6.7, 4.818, 6.767], [1.29, 4.928, 7.658], [7.387, 6.42, 12.666], [8.831, 9.612, 9.289], [6.369, 5.124, 23.689], [1.119, 7.878, 21.929], [3.579, 2.088, 16.925], [1.111, 5.15, 21.737], [2.735, 6.373, 13.274], [1.535, 1.402, 18.096], [9.849, 9.158, 20.083], [4.623, 7.88, 21.917], [4.621, -0.096, 21.732], [6.369, -0.126, 23.685], [5.544, 2.219, 16.508], [2.866, 5.125, 23.683], [9.872, 8.998, 22.226], [8.117, 1.16, 23.322], [2.869, 6.245, 18.892], [8.118, 6.409, 23.319], [1.018, -0.18, 19.404], [4.253, 1.655, 18.78], [8.256, 6.565, 17.817], [4.619, 1.162, 23.316], [4.618, 2.628, 21.926], [4.744, -0.125, 19.551], [6.158, 3.822, 20.116], [9.869, 7.562, 23.754], [8.161, 8.919, 12.321], [8.203, -0.193, 19.596], [6.367, 7.565, 23.741], [4.549, 5.217, 19.678], [4.619, 6.414, 23.31], [1.265, 4.207, 17.976], [6.367, 2.315, 23.75], [6.431, 9.177, 20.053], [1.115, 2.625, 21.926], [9.866, 5.12, 23.689], [8.125, 7.874, 21.928], [10.063, 7.552, 17.654], [9.864, 3.744, 22.219], [9.865, 2.313, 23.746], [6.296, 6.243, 19.545], [9.945, 3.964, 19.992], [8.17, 5.308, 19.384], [2.865, 3.746, 22.219], [8.11, 9.518, 17.616], [2.872, 7.564, 23.74], [4.286, 8.982, 15.935], [9.872, -0.128, 23.698], [10.385, 2.686, 18.219], [4.727, 9.32, 17.855], [2.866, 2.314, 23.746], [2.872, 8.997, 22.215], [8.124, -0.101, 21.741], [4.62, 5.149, 21.733], [9.749, 1.107, 19.348], [1.117, 1.161, 23.318], [2.873, -0.127, 23.683], [4.522, 4.267, 17.922], [3.393, 0.353, 15.904], [0.724, 9.194, 17.821], [6.154, 2.788, 18.388], [6.369, 3.746, 22.22], [8.115, 2.621, 21.926], [1.116, 6.411, 23.318], [7.944, 3.743, 18.11], [6.693, 1.089, 19.243], [8.116, 5.149, 21.737], [1.207, 5.204, 19.709], [2.877, 4.045, 20.22], [2.87, 9.637, 20.005], [1.114, -0.098, 21.737], [9.811, 2.324, 16.471], [6.375, 8.997, 22.215], [2.703, 5.499, 16.978], [1.72, 8.593, 14.313], [9.988, 7.028, 12.306], [0.619, 0.254, 15.523], [9.195, 2.07, 10.685], [6.38, 8.795, 15.689], [10.173, 6.475, 19.38], [3.393, 4.332, 13.772], [0.267, 6.804, 14.465], [9.38, 0.284, 12.193], [6.441, 9.775, 13.351], [6.427, 7.828, 18.088], [7.778, 2.858, 15.007], [1.125, 6.011, 11.371], [2.947, 3.747, 15.868], [3.72, 7.104, 16.23], [0.891, 6.478, 16.642]]}, "run_times": ["melt and quench of 2 cells with the learned potential PET-MAD, 64 runs (160 atoms): 3,443 to 6,582 s each on 4 vCPUs (AMD EPYC, Intel Xeon).", "r²SCAN relaxation, 127 runs (160 atoms): 231 to 2,718 s each on 16 vCPUs (AMD EPYC, Intel Xeon).", "HSE06 single point, 4 runs (160 atoms): 812 to 946 s each on 16 vCPUs (Intel Xeon)."]}